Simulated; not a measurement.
{"formula": "NbSi2", "space_group": "P6_222", "property": "surface energy and work function", "of": {"face": "(1 0 -1 1)", "terminations": ["2 Si, with Si at 0.64 Å beneath it as cut", "Si, with NbSi at 0.51 Å beneath it as cut"]}, "method": {"name": "r²SCAN on a slab", "program": "dft", "known_error": "In our r²SCAN tests, work functions were 0.2 eV too low on average and up to 0.7 (37 faces of 16 crystals), and five elements' mean surface energies within 21% of measurement; compounds' are untested."}, "notes": ["The surface stress is rough: in our test on one face of a metal, it went from 0.8 to 1.9 N/m with the mesh and the thickness.", "The cut breaks 29.5 Nb–Si (2.61 to 2.84 Å), 18.8 Si–Si (2.56 to 2.84 Å) and 5.4 Nb–Nb (3.25 Å) bonds per nm², for the two new faces together.", "The slab's two sides differ, so its energy and stress are their means, and any pair of numbers is in the order of the terminations.", "The slab is bare and stoichiometric. A learned potential (PET-OMat) chose its cut and starting positions, from which r²SCAN relaxed it, with its middle held. A reconstruction may have been missed, and no other thickness was tried."], "caution": "Some of these results are doubtful; see the notes after them.", "values": {"mean_surface_energy_J_per_m2": 2.13, "work_function_eV": [5.02, 4.5], "mean_tensile_surface_stress_averaged_over_directions_N_per_m": 1.5, "outer_atoms_move_out_from_slab_middle_A": [{"Si": {"least": -0.07, "greatest": 0.16}}, {"Si": -0.12}]}, "measured": ["Measured on NbSi2 (P6222): work function 4.18 eV (298 K).", "Measured on NbSi2 (P6222): work function 4.19 eV (298 K).", "Measured on NbSi2 (P6222): work function 4.34 eV."], "structure": {"cell": {"a": 4.796, "c": 6.579}, "sites": [["Nb", "3c", 0.5, 0, 0], ["Si", "6i", 0.1584, 0.3168, 0]], "relaxed_in": "r²SCAN", "starting_structure": "a measured one from the Crystallography Open Database", "slab": {"atoms": 27, "thickness_A": 10.5, "surface_cell": {"a": 4.8, "b": 8.14, "gamma": 72.9}}}, "ground_state": {"method": "r²SCAN", "program": "dft", "energy_above_hull_meV_per_atom": 0, "magnetic_order": "none"}, "notes_on_the_results": {"notes": ["Relaxing moves Si atoms by up to 1.2 Å, so the values are of a face that has rearranged, and may no longer end as it was cut.", "Another cut of this face gives 1.94 J/m²."]}, "run_times": {"this_property": ["The learned potential PET-OMat, first guess at the structure, which DFT may not use (9 atoms): 15 s on 4 vCPUs (Intel Xeon).", "The learned potential PET-OMat, screening and relaxations of candidate slabs, 4 runs (at most 112 atoms): from 29 s (1 face) to 3.2 min (14 faces) on 16 vCPUs (AMD EPYC), summing to 5.0 min.", "r²SCAN relaxation in a fixed cell, 5 runs (cell with vacuum): from 80 s (18 atoms, 64 k-points, 7 steps) to 9.0 min (54 atoms, 24 k-points, 5 steps) on 16 vCPUs, summing to 18 min.", "r²SCAN single point, 6 runs: from 23 s (18 atoms, 144 k-points, cell with vacuum) to 1.9 min (54 atoms, 60 k-points, cell with vacuum) on 16 vCPUs, summing to 6.4 min.", "r²SCAN single point, 3 runs (9 atoms): from 26 s (1,440 k-points) to 2.6 min (1,596 k-points) on 4 vCPUs, summing to 4.2 min.", "Together these used 8.3 vCPU-hours.", "These runs were for 5 cuts of its faces together."]}}